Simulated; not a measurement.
{"formula": "MgRu2O6", "space_group": "P4_2/mnm", "property": "quasiparticle band gap", "method": {"name": "G₀W₀ from HSE06, without phonons or spin–orbit coupling", "program": "VASP 6.6.1", "known_error": "We have no test on such magnets, and in our tests on 15 magnetic insulators of 3d metals, G₀W₀ from HSE06 was within 0.45 eV of the measured gap, mostly an optical one, in five of divalent manganese, and 0.8 to 1.8 eV too wide in the others, but in one more, which r²SCAN leaves nearly without a gap, it was 1.1 eV too narrow."}, "notes": ["Spin–orbit coupling on Ru could move the gap by tenths of an eV or more, either way.", "VASP gives the quasiparticle levels, in the ground state's magnetic order, and our own scripts extrapolate them in k-points and basis and interpolate them between k-points.", "The remaining notes are on the crystal's structure and ground state.", "r²SCAN can choose the wrong magnetic order, or give one to a crystal that really has none."], "caution": "Some of these results are doubtful; see the notes after them.", "structure": {"cell": {"a": 4.603, "c": 9.024}, "sites": [["Mg", "2a", 0, 0, 0], ["Ru", "4e", 0, 0, 0.3291], ["O", "4f", 0.3176, 0.3176, 0], ["O", "8j", 0.2986, 0.2986, 0.3253]], "relaxed_in": "r²SCAN", "starting_structure": "a calculated one from the Open Quantum Materials Database"}, "values": {"band_gap_eV": 1.23, "gap_type": "indirect, but nearly direct", "valence_top_at": "M", "conduction_bottom_at": "Γ", "least_direct_gap_eV": 1.32, "least_direct_gap_at": "A", "numerical_error_eV": 0.12, "band_gap_with_spin_orbit_eV": null, "band_gap_in_HSE06_eV": 1.35, "quasiparticle_weight_at_valence_top": 0.72, "quasiparticle_weight_at_conduction_bottom": 0.74}, "ground_state": {"method": "r²SCAN", "program": "our DFT code", "energy_above_hull_meV_per_atom": 0, "band_gap_eV": 0.23, "magnetic_order": "antiferromagnetic"}, "notes_on_the_results": {"notes": ["By their charge within the atoms' spheres, the states at the top are 56% O p and 29% Ru d, and those at the bottom 68% Ru d and 15% O p. In these runs HSE06's own gap is 1.35 eV. The electrons' permittivity ε∞, in the RPA on HSE06's orbitals, is 7.6 on the finest mesh. The quasiparticles' weights Z are 0.72 at the top and 0.74 at the bottom.", "Convergence: meshes of 4 and 16 k-points, with the screening and the empty bands cut off at 100 eV, put the two edge states 1.21 eV apart. Extrapolating the mesh changes that by 0.00 eV, and extrapolating the basis by +0.02 eV. These steps are numerical, and only their sum is G₀W₀'s gap. The basis's effect was found by G₀W₀ from r²SCAN+U on a coarse mesh, with cutoffs of up to 400 eV, and carried to these states by a fit on their orbitals. The gap's numerical error is about ±0.12 eV, mostly from the basis.", "With spin–orbit coupling and the spins along c, the gap is 1.21 eV. The shifts are those of like states in self-consistent r²SCAN+U, at the edges' k-points and others near them in energy. That run has a U of 4 eV, starts from the collinear filling of the d orbitals, and tries no other. These values with the coupling are unsure, since on Ru the coupling may be strong enough to reorder a shell or to bring another level to the gap, which such shifts would miss.", "HSE06 can hold up moments and open a false gap in a compound of a 4d or 5d metal that is really a metal, as many ruthenates and molybdates are.", "The remaining notes are on the crystal's structure and ground state.", "The ground state leaves out spin–orbit coupling, which is strong on Ru, and can change or remove the moments, and with them the order and any gap."]}, "run_times": {"this_property": ["Our DFT code, HSE06 single point with band energies (18 atoms, 75 k-points, bands at 5 k-points, spin-polarised): 62 s on 16 vCPUs (AMD EPYC)."]}}